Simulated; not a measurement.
{"formula": "MgZrIrCu", "space_group": "F-43m", "property": "plasma frequency and Fermi velocity", "method": {"name": "r²SCAN", "program": "The DFT code and BoltzTraP2 26.3.1", "known_error": "In our tests on 28 metals, its plasma frequencies missed the measured ones by 13% in the median and were mostly too high, most of all in the magnets Fe and FeSn, at 1.7 and 2.6 times the measured."}, "notes": ["BoltzTraP2 interpolated the bands from 120 irreducible k-points. The sums over the Fermi surface are at 300 K, without spin–orbit coupling. The plasma frequency is Drude's, unscreened. All electrons are taken to have one mean free path λ, which isn't calculated. Correlations that make electrons heavier are left out."], "values": {"plasma_frequency_eV": 4.69, "rms_fermi_velocity_1e5_m_per_s": 4.64, "resistivity_times_mean_free_path_1e-16_ohm_m2": 11.7}, "structure": {"cell": {"a": 6.386}, "sites": [["Mg", "4a", 0, 0, 0], ["Zr", "4b", 0.5, 0.5, 0.5], ["Ir", "4c", 0.25, 0.25, 0.25], ["Cu", "4d", 0.75, 0.75, 0.75]], "relaxed_in": "r²SCAN", "starting_structure": "a calculated one from the Alexandria database"}, "ground_state": {"method": "r²SCAN", "program": "dft", "energy_above_hull_meV_per_atom": 50, "magnetic_order": "none"}, "notes_on_the_results": {"notes": ["On their own k-mesh, these sums have 0.64 states per eV and atom at the Fermi level."]}, "run_times": {"this_property": ["r²SCAN single point with band energies, 3 runs (4 atoms, 9×9×9 k-mesh): from 7 s (bands at 47 k-points) to 12 s (bands at 320 k-points) on 4 vCPUs (AMD EPYC), summing to 29 s.", "BoltzTraP2, band interpolation and Boltzmann transport, 2 runs (4 atoms, 2 bands): 5 s (47 irreducible k-points) and 5 s (120 irreducible k-points) on 4 vCPUs (AMD EPYC).", "Together these used 2.6 vCPU-minutes."]}}